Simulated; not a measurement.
{"formula": "MgFeSi2O6", "space_group": "C2/c", "property": "band gap and magnetic moments under pressure", "method": {"name": "r²SCAN+U (U = 2.5 eV on Fe), from cells of slightly less and more volume with the shape and atoms relaxed, at 0 K", "program": "dft", "known_error": "In our tests of r²SCAN on nine mostly stiff crystals without moments, the gap's dE/d ln V was on average 1.0 eV from the measured one and its dE/dP 7 meV per GPa, though a soft crystal's error per GPa can be many times that, and those tests say nothing of a magnet's slopes."}, "notes": ["The remaining notes are on the crystal's structure and ground state.", "In our tests on oxides, the gap in r²SCAN with a U missed measured ones by 0.5 eV on average, and was about as often too wide as too narrow.", "r²SCAN+U can choose the wrong magnetic order, or give one to a crystal that really has none."], "caution": "Some of these results are doubtful; see the notes after them.", "values": {"gap_slope_with_pressure_meV_per_GPa": -7.5, "gap_slope_with_log_volume_eV": 0.9, "least_direct_gap_slope_with_log_volume_eV": 0.86, "log_moment_slope_with_log_volume": 0.01, "hydrostatic_bulk_modulus_GPa": 120}, "structure": {"cell": {"a": 10.073, "b": 8.881, "c": 5.358, "beta": 112.02}, "sites": [["Mg", "4e", 0, 0.2614, 0.25], ["Fe", "4e", 0, 0.9031, 0.25], ["Si", "8f", 0.2063, 0.4117, 0.6959], ["O", "8f", 0.1184, 0.2582, 0.6494], ["O", "8f", 0.121, 0.096, 0.1765], ["O", "8f", 0.1523, 0.5288, 0.8779]], "relaxed_in": "r²SCAN+U (U = 2.5 eV on Fe)", "starting_structure": "a calculated one from the Materials Project"}, "ground_state": {"method": "r²SCAN+U", "program": "dft", "energy_above_hull_meV_per_atom": 32, "band_gap_eV": 2.95, "magnetic_order": "antiferromagnetic"}, "notes_on_the_results": {"notes": ["With 2% less and more volume (steps of 0.02 in ln V), and the shape and atoms relaxed, in the same magnetic order, the pressure changes by +2.56 and −2.23 GPa, which is a bulk modulus of 120 GPa. Each 1% of volume changes a by 0.27%, b by 0.47% and c by 0.31%, and the angles too.", "The r²SCAN+U gap changes by −15 meV when squeezed and by +21 meV when stretched, so dE/d ln V is 0.90 eV and dE/dP is −7.5 meV per GPa.", "The least direct gap changes by −15 meV when squeezed and by +20 meV when stretched, so its dE/d ln V is 0.86 eV and its dE/dP is −7.2 meV per GPa.", "The integral of the spin density's size, which is 0.40 μB per atom, changes by −0.03% when squeezed and by +0.03% when stretched, so d ln m/d ln V is 0.01.", "A slope of under 1 eV in the volume is within the method's error, so even its sign is unsure.", "The remaining notes are on the crystal's structure and ground state.", "The crystal's relaxation moved far from the starting structure.", "The crystal lies 32 meV per atom above another structure of this formula, one from the Materials Project in space group Pbca."]}, "run_times": {"this_property": ["r²SCAN+U relaxation in a fixed cell, 7 runs (40 atoms, 96 k-points, spin-polarised): from 43 s (2 steps) to 4.0 min (6 steps) on 16 vCPUs, summing to 11 min.", "r²SCAN+U single point with band energies, 3 runs (40 atoms, 96 k-points, bands at 57 k-points, spin-polarised): 49 to 64 s each on 16 vCPUs (AMD EPYC), summing to 2.8 min.", "Together these used 3.8 vCPU-hours."]}}